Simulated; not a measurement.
{"formula": "TlBr4", "space_group": "C2/m", "property": "relaxed structure and formation energy", "method": {"name": "r²SCAN+rVV10", "program": "our DFT code", "known_error": "On layered crystals in our tests, it missed measured formation enthalpies by 0.08 eV per atom and volumes by 1.9% on average. Its competing phases and elements may have used any of our builds. Put on one zero, their energies agreed within 0.13 meV per atom in nine of ten, but about one magnetic run in fifty ended in another state."}, "notes": ["A learned potential took the relaxation's first steps, and DFT finished it. No distortion of lower symmetry was looked for, except any that an order of spins or orbitals brings, so the crystal may be unstable against one.", "The values with spin–orbit coupling rest on a further run, with no atom moved. All the others leave it out. In our tests on six compounds, our DFT code and VASP differed by 0.01 eV per atom on average in the coupling's effect on the formation energy.", "The hull is built from a list of measured and predicted phases of these elements, in the same method. Most of those were relaxed by a learned potential and then loosely by DFT, which in a few left the potential's cell as it was.", "Without spin–orbit coupling, which lowers free atoms of Tl, Pb, Bi and Po, the cohesive energy is too high.", "A label such as Br1 counts that element's sites, in the structure's order.", "The formation energy is relative to hcp Tl and solid Br₂.", "The gap of a halide in r²SCAN+rVV10 is typically 25 to 35% too narrow, by our tests."], "caution": "Some of these results are doubtful; see the notes after them.", "structure": {"cell": {"a": 6.914, "b": 11.871, "c": 9.359, "beta": 79.53}, "sites": [["Tl", "4g", 0, 0.1687, 0], ["Br", "4i", 0.1146, 0, 0.1721], ["Br", "4i", 0.3431, 0, 0.4761], ["Br", "8j", 0.1327, 0.3272, 0.1753]], "relaxed_in": "r²SCAN+rVV10", "before_relaxation": {"source": "a calculated one from the Alexandria database", "space_group": "C2/m", "cell": {"a": 7.123, "b": 12.422, "c": 10.426, "beta": 92.08}, "sites": [["Tl", "4g", 0, 0.1704, 0], ["Br", "4i", 0.1496, 0, 0.1543], ["Br", "4i", 0.4018, 0, 0.407], ["Br", "8j", 0.191, 0.3225, 0.1564]]}}, "values": {"formation_energy_eV_per_atom": -0.408, "energy_above_hull_meV_per_atom": 53, "cohesive_energy_eV_per_atom": 2.06, "band_gap_eV": 1.56, "gap_is_direct": false, "least_direct_gap_eV": 1.66, "density_g_per_cm3": 4.61, "volume_Å3_per_atom": 37.77, "magnetic_order": "none", "formation_energy_with_spin_orbit_eV_per_atom": -0.394, "band_gap_with_spin_orbit_eV": 1.53, "least_direct_gap_with_spin_orbit_eV": 1.58, "dimensions_of_bonding": 2, "is_polar": false, "nearest_neighbours_Å": {"Br–Br": 2.29, "Tl–Br": 2.76}, "neighbours": {"Tl": "6 Br (4 at 2.76 and 2 at 2.77 Å) [TlBr₆ octahedron, angles 88 to 94°]", "Br1": "2 Tl at 2.77 Å (92° apart)", "Br2": "1 Br at 2.29 Å", "Br3": "2 Tl at 2.76 Å (92° apart)"}, "shortest_distances_of_other_pairs_Å": {"Tl–Tl": 3.96}, "lowest_mixture_of_other_formulas": [{"formula": "TlBr3", "space_group": "C2/m", "share_of_atoms": 0.8, "formation_energy_eV_per_atom": -0.577, "structure_is_by_analogy": true}, {"formula": "Br2", "share_of_atoms": 0.2}], "energy_above_that_mixture_meV_per_atom": 53}, "notes_on_the_results": {"notes": ["The crystal's relaxation moved far from the starting structure.", "Through its 6 Br, Tl shares edges with 3 Tl.", "The strongest bonds, judged by their lengths, form layers and separate Br₂ groups, and the shortest contact between those is Br–Br at 3.50 Å.", "No moments survive from a start with parallel spins.", "The band gap is indirect, from a point near k = (0.34, 0, 0.31) to the zone-boundary point k = (0, 1, 0.5). The least direct gap lies at the zone-boundary point k = (0, 1, 0.5). Here k is in the reciprocal axes of the conventional cell."]}, "run_times": {"relaxation_and_ground_state": ["The learned potential PET-MAD, first guess at the structure, which DFT may not use (10 atoms): 13 s on 4 vCPUs (AMD EPYC).", "Our DFT code, r²SCAN+rVV10 single point, 2 runs (10 atoms): 7 s (18 k-points) and 16 s (24 k-points, spin-polarised) on 4 vCPUs (Intel Xeon).", "Our DFT code, r²SCAN+rVV10 relaxation, 3 runs (10 atoms): from 4 s (24 k-points, 2 steps) to 20 s (96 k-points, 2 steps) on 16 vCPUs (Intel Xeon), summing to 34 s.", "Our DFT code, r²SCAN+rVV10 single point with band energies, 2 runs (10 atoms, 24 k-points): 7 s (bands at 41 k-points) and 8 s (bands at 49 k-points) on 16 vCPUs (Intel Xeon).", "Our DFT code, r²SCAN+rVV10+SOC single point with band energies (10 atoms, 18 k-points, bands at 11 k-points): 12 s on 16 vCPUs (Intel Xeon).", "Together these used 19 vCPU-minutes."]}}